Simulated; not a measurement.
{"material": "amorphous Al₅₄Mg₄₆ oxynitride with 29% N", "family": "silicate glasses and oxynitrides", "design": {"base": "Al", "second": "Mg", "second_percent": 46, "third": null, "third_percent": 0, "fourth": null, "fourth_percent": 0, "nitrogen": 29}, "nominal_atomic_percent": {"Al": 25.6, "Mg": 21.81, "N": 15.25, "O": 37.34}, "method": "One cell of this glass, which learned potentials quenched from the melt and DFT then relaxed. One cell's values scatter about the glass's. Springs kept the hot anions from pairing. So fast a quench leaves more disorder than a real glass has, and the composition may really crystallise or unmix. VASP then calculated the cells in r²SCAN+rVV10 at one k-point, without spin. A cell counts as relaxed if no force is over 0.15 eV/Å. A learned potential proposes how the ions follow a strain or a field, and directions in which it slides are pinned. That can leave one cell's modulus a fifth too high. The moduli are Voigt's averages, an upper bound. Neighbours are counted within 1.32 times the cation's usual distance to its three nearest anions, and their means are over the cations. The mean bond length averages each kind of bond's median. The formation energy is from the elements' crystals and molecules, whose runs had their own cutoff and k-meshes, with no correction. The electrons' responses are plain r²SCAN's. The spectrum is of independent electrons on a finer mesh, with the empty bands raised by HSE06's shift. Tauc's line is fitted where α is 30,000 to 200,000 per cm, and no gap is given where it ends well below the cells' lowest transitions. The index is at 633 nm, from ε∞ in a finite field, with that spectrum's dispersion.", "check_against_measurements": {"summary": "Against measurements on dense films and bulk glasses of oxides and oxynitrides, this method's mean error, and its root-mean-square error in a change, were: density 1% low and 5% (45 cases); Young's modulus 18% low and 21% (29 cases); index 1% high and 3% (34 cases); dielectric constant κ 3% low and 37% (76 cases); Tauc gap 13% low and 23% (31 cases, and 1 with no value). Over amorphous materials of all sorts, they were 1% high and 2% for 50 bond lengths, and 1% high and 13% for 53 coordination numbers. No formation energy or thermal conductivity was compared.", "properties": {"density": {"bar": "met", "least_change_taken_as_resolved": "12%"}, "Young's modulus": {"bar": "missed, with an error in a change of 21% (23% among films), against a bar of 11% and 64% for predicting no change", "least_change_taken_as_resolved": "26%"}, "refractive index": {"bar": "missed, with an error in a change of 4.1% among films, against a bar of 3.5% and 19% for predicting no change", "least_change_taken_as_resolved": "7%"}, "dielectric constant κ": {"bar": "missed, with an error in a change of 37% (45% among films), against a bar of 15% and 90% for predicting no change", "least_change_taken_as_resolved": "45%"}, "Tauc gap": {"bar": "missed, with an error in a change of 23%, against a bar of 9% and 39% for predicting no change", "least_change_taken_as_resolved": "26%"}, "mean bond length": {"bar": "missed, with an error in a change of 2.7% among films, against a bar of 2% and 22% for predicting no change", "least_change_taken_as_resolved": "4%"}, "mean coordination number": {"bar": "missed, with an error in a change of 13% (15% among films), against a bar of 10% and 69% for predicting no change", "least_change_taken_as_resolved": "17%"}}}, "atoms_in_the_cell": {"Al": 25, "Mg": 21, "N": 15, "O": 36}, "density_g_per_cm3": 2.867, "youngs_modulus_gpa": 137.392, "mean_coordination": 4.196, "mean_bond_length_angstrom": 1.925, "formation_energy_ev_per_atom": -2.466, "static_dielectric_constant": 9.87, "refractive_index": 1.794, "tauc_gap_ev": 3.445, "bulk_modulus_gpa": 95.257, "shear_modulus_gpa": 54.537, "electronic_dielectric_constant": 3.126, "hse06_gap_between_levels_at_gamma_ev": 3.207, "failures": [], "structure_from_the_learned_potential": {"cubic_cell_side_angstrom": 10.473, "positions_angstrom": {"Al": [[8.16, 1.164, 9.569], [7.091, 6.359, 4.205], [0.721, 9.475, 8.658], [10.438, 6.664, 4.759], [5.946, 2.13, 1.434], [3.129, 2.022, 5.205], [8.122, 8.484, 9.965], [0.573, 8.013, 0.702], [3.541, 0.505, 2.491], [7.53, 9.397, 4.557], [6.456, 0.993, 6.824], [4.545, 6.568, 5.568], [3.727, 5.171, 8.088], [6.129, 3.876, 9.986], [9.659, 4.506, 6.941], [4.713, 2.713, 7.337], [4.474, 9.761, 5.045], [1.004, 0.864, 0.458], [0.757, 1.829, 3.462], [6.412, 6.315, 1.138], [1.82, 2.887, 8.32], [5.956, 1.702, 4.309], [1.555, 5.131, 0.063], [8.981, 9.833, 7.351], [1.199, 4.235, 2.908]], "Mg": [[9.538, 3.299, 0.844], [1.68, 7.158, 6.717], [5.022, 7.861, 2.857], [8.925, 5.795, 9.702], [8.373, 0.642, 1.898], [9.808, 1.794, 6.473], [0.218, 9.548, 3.672], [7.807, 7.193, 6.898], [4.046, 8.427, 7.92], [4.209, 5.121, 2.289], [3.577, 7.476, 10.35], [3.856, 0.594, 9.523], [6.889, 4.248, 6.554], [3.183, 2.793, 0.697], [8.444, 3.316, 3.785], [2.175, 7.392, 3.602], [8.573, 7.855, 2.363], [6.201, 6.15, 8.699], [1.457, 9.923, 6.043], [5.758, 9.634, 0.382], [1.953, 4.512, 5.71]], "N": [[7.114, 5.328, 10.332], [2.365, 4.444, 1.56], [6.203, 0.029, 5.179], [5.911, 2.587, 5.921], [2.104, 1.702, 9.709], [8.085, 0.907, 7.726], [10.153, 3.163, 2.745], [5.331, 4.133, 8.341], [3.178, 5.84, 6.502], [2.958, 2.877, 6.833], [1.697, 0.844, 2.207], [7.085, 2.005, 2.867], [6.364, 6.09, 5.837], [4.678, 0.854, 1.055], [0.937, 8.197, 5.09]], "O": [[1.162, 5.637, 3.932], [0.894, 9.607, 10.399], [3.975, 9.424, 3.317], [3.983, 6.524, 3.84], [0.2, 0.817, 4.798], [8.864, 6.539, 3.989], [9.35, 7.515, 0.439], [4.335, 6.668, 8.802], [8.765, 3.538, 5.736], [1.902, 3.029, 4.273], [5.112, 1.084, 8.038], [0.234, 3.218, 7.547], [4.219, 1.738, 3.741], [3.121, 0.294, 5.581], [1.709, 6.908, 10.452], [0.17, 0.123, 7.378], [6.733, 8.053, 3.75], [4.258, 9.186, 9.711], [0.22, 5.769, 6.32], [6.948, 8.038, 1.033], [7.148, 7.846, 8.641], [10.347, 4.694, 10.32], [5.049, 3.62, 0.962], [4.467, 8.324, 6.019], [8.736, 9.692, 3.198], [8.417, 8.862, 6.01], [7.673, 10.189, 0.013], [6.541, 5.549, 2.751], [2.038, 8.73, 7.816], [8.403, 5.405, 7.774], [9.516, 8.784, 8.675], [7.116, 2.386, 10.384], [2.391, 4.478, 9.084], [9.65, 1.397, 0.253], [0.714, 8.138, 2.395], [4.679, 6.761, 1.262]]}}, "structure_relaxed_by_dft": {"cubic_cell_side_angstrom": 10.451, "positions_angstrom": {"Al": [[8.147, 1.158, 9.549], [7.077, 6.354, 4.207], [0.731, 9.459, 8.647], [10.422, 6.659, 4.749], [5.927, 2.126, 1.432], [3.122, 2.019, 5.187], [8.095, 8.465, 9.951], [0.572, 7.988, 0.691], [3.523, 0.51, 2.483], [7.529, 9.387, 4.541], [6.433, 0.986, 6.807], [4.535, 6.551, 5.561], [3.723, 5.161, 8.072], [6.127, 3.866, 9.964], [9.631, 4.496, 6.922], [4.692, 2.701, 7.326], [4.469, 9.737, 5.025], [0.998, 0.862, 0.472], [0.735, 1.821, 3.46], [6.396, 6.289, 1.136], [1.812, 2.875, 8.303], [5.938, 1.705, 4.295], [1.554, 5.116, 0.061], [8.967, 9.817, 7.34], [1.192, 4.222, 2.899]], "Mg": [[9.484, 3.309, 0.838], [1.691, 7.149, 6.703], [5.023, 7.837, 2.844], [8.917, 5.793, 9.674], [8.371, 0.658, 1.897], [9.786, 1.791, 6.455], [0.246, 9.527, 3.646], [7.795, 7.185, 6.881], [4.061, 8.423, 7.909], [4.192, 5.107, 2.291], [3.568, 7.456, 10.324], [3.84, 0.586, 9.508], [6.866, 4.233, 6.54], [3.194, 2.812, 0.662], [8.424, 3.315, 3.772], [2.179, 7.363, 3.595], [8.559, 7.832, 2.356], [6.199, 6.13, 8.665], [1.455, 9.899, 6.037], [5.743, 9.619, 0.394], [1.932, 4.496, 5.701]], "N": [[7.117, 5.311, 10.312], [2.36, 4.432, 1.556], [6.192, 0.034, 5.157], [5.885, 2.579, 5.91], [2.095, 1.691, 9.695], [8.066, 0.917, 7.705], [10.125, 3.15, 2.73], [5.318, 4.119, 8.327], [3.171, 5.815, 6.485], [2.939, 2.862, 6.814], [1.666, 0.803, 2.227], [7.075, 2.0, 2.859], [6.348, 6.081, 5.839], [4.651, 0.865, 1.046], [0.949, 8.185, 5.078]], "O": [[1.158, 5.617, 3.93], [0.89, 9.586, 10.39], [3.979, 9.405, 3.297], [3.983, 6.507, 3.833], [0.169, 0.82, 4.797], [8.848, 6.527, 3.984], [9.327, 7.5, 0.438], [4.337, 6.658, 8.778], [8.736, 3.526, 5.721], [1.887, 3.018, 4.261], [5.088, 1.067, 8.018], [0.221, 3.212, 7.537], [4.206, 1.749, 3.72], [3.11, 0.29, 5.548], [1.701, 6.89, 10.401], [0.178, 0.132, 7.374], [6.725, 8.045, 3.744], [4.251, 9.165, 9.704], [0.215, 5.76, 6.312], [6.926, 8.018, 1.034], [7.128, 7.838, 8.616], [10.324, 4.686, 10.301], [5.045, 3.623, 0.96], [4.453, 8.307, 6.007], [8.728, 9.672, 3.179], [8.402, 8.854, 5.999], [7.661, 10.166, 0.02], [6.519, 5.543, 2.756], [2.054, 8.726, 7.806], [8.379, 5.391, 7.758], [9.501, 8.766, 8.663], [7.097, 2.371, 10.359], [2.397, 4.456, 9.07], [9.631, 1.397, 0.254], [0.718, 8.091, 2.384], [4.662, 6.734, 1.256]]}}, "run_times": ["melt and quench on the learned potential PET-MAD-S 1.6 (with VASP's single points, to correct its pressure), 6 runs (97 to 99 atoms): 6,275 to 10,278 s each on 4 vCPUs (AMD EPYC).", "r²SCAN+rVV10 relaxation in VASP, 6 runs (97 to 99 atoms): 193 to 249 s each on 16 vCPUs (AMD EPYC, Intel Xeon).", "r²SCAN response to a field in VASP, 4 runs (97 to 99 atoms): 439 to 743 s each on 16 vCPUs (AMD EPYC, Intel Xeon).", "r²SCAN+rVV10 force constants in VASP, 4 runs (97 to 99 atoms): 367 to 680 s each on 16 vCPUs (AMD EPYC, Intel Xeon).", "r²SCAN+rVV10 elastic constants in VASP, 6 runs (97 to 99 atoms): 538 to 797 s each on 16 vCPUs (AMD EPYC, Intel Xeon).", "HSE06 levels in VASP, 4 runs (97 to 99 atoms): 114 to 140 s each on 16 vCPUs (AMD EPYC).", "r²SCAN optical spectrum in VASP, 4 runs (97 to 99 atoms): 273 to 536 s each on 16 vCPUs (AMD EPYC, Intel Xeon)."]}